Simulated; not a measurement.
{"formula": "Ba12Pd6Bi", "space_group": "Im-3", "property": "relaxed structure and formation energy", "method": {"name": "r²SCAN", "program": "dft", "known_error": "On alloys and other crystals with few anions or none in our tests, it missed measured formation enthalpies by 0.05 eV per atom and volumes by 1.5% on average. Its competing phases and elements may have used any of our builds. Put on one zero, their energies agreed within 0.13 meV per atom in nine of ten, but about one magnetic run in fifty ended in another state."}, "notes": ["A learned potential took the relaxation's first steps, and DFT finished it. No distortion of lower symmetry was looked for, except any that an order of spins or orbitals brings, so the crystal may be unstable against one.", "The values with spin–orbit coupling rest on a further run, with no atom moved and the spins started along c. All the others leave it out.", "The hull is built from a list of measured and predicted phases of these elements, in the same method. Most of those were relaxed by a learned potential and then loosely by DFT, which in a few left the potential's cell as it was.", "In our tests the cohesive energies of 22 transition metals missed by 0.4 eV per atom on average, and a compound carries its elements' errors in proportion.", "Without spin–orbit coupling, which lowers free atoms of Tl, Pb, Bi and Po, the cohesive energy is too high.", "The states at the Fermi level are averaged over about 0.1 eV.", "The formation energy is relative to bcc Ba, fcc Pd (ferromagnetic in r²SCAN, unlike the real metal; the moments lower that metal by about 10 meV per Pd atom) and rhombohedral Bi.", "Our list of phases has no other structure of this formula, so none was compared.", "r²SCAN can give a metal moments that are too large, or that the real one lacks, and can choose the wrong order."], "caution": "Some of these results are doubtful; see the notes after them.", "values": {"formation_energy_eV_per_atom": -0.535, "energy_above_hull_meV_per_atom": 38, "cohesive_energy_eV_per_atom": 3.24, "band_gap_eV": 0.0, "states_at_fermi_level_per_eV_per_atom": 0.63, "unenhanced_sommerfeld_coefficient_mJ_per_K2_per_mol_of_atoms": 1.49, "density_g_per_cm3": 5.56, "volume_Å3_per_atom": 39.24, "magnetic_order": "ferromagnetic", "kind_of_order_is_decided_in_this_method": true, "net_moment_μB_per_formula_unit": 0.94, "formation_energy_with_spin_orbit_eV_per_atom": -0.529, "band_gap_with_spin_orbit_eV": 0.0, "states_at_fermi_level_with_spin_orbit_per_eV_per_atom": 0.64, "dimensions_of_bonding": 3, "is_polar": false, "nearest_neighbours_Å": {"Pd–Pd": 2.75, "Ba–Pd": 3.14, "Ba–Bi": 4.11}, "neighbours": {"Ba": "3 Pd (1 at 3.14 and 2 at 3.29 Å), 1 Bi at 4.11 Å and 10 Ba at 4.13 to 4.37 Å [1 more Pd at 4.25 Å]", "Pd": "1 Pd at 2.75 Å and 6 Ba (2 at 3.14 and 4 at 3.29 Å)", "Bi": "12 Ba at 4.11 Å [icosahedron]"}, "lowest_mixture_of_other_formulas": [{"formula": "Ba2Pd", "space_group": "R3m", "share_of_atoms": 0.684, "formation_energy_eV_per_atom": -0.452, "structure_is_from": "OQMD"}, {"formula": "BaPd", "space_group": "P6_3/mmc", "share_of_atoms": 0.175, "formation_energy_eV_per_atom": -0.589, "structure_is_from": "the Materials Project"}, {"formula": "Ba5Bi3", "space_group": "P6_3/mcm", "share_of_atoms": 0.14, "formation_energy_eV_per_atom": -1.145, "structure_is_from": "the Materials Project"}], "energy_above_that_mixture_meV_per_atom": 38}, "structure": {"cell": {"a": 11.424}, "sites": [["Ba", "24g", 0, 0.1806, 0.3108], ["Pd", "12e", 0.1204, 0, 0.5], ["Bi", "2a", 0, 0, 0]], "relaxed_in": "r²SCAN", "before_relaxation": {"source": "a calculated one from the Alexandria database", "space_group": "Im-3", "cell": {"a": 11.525}, "sites": [["Ba", "24g", 0, 0.1807, 0.309], ["Pd", "12e", 0.12, 0, 0.5], ["Bi", "2a", 0, 0, 0]]}}, "notes_on_the_results": {"notes": ["In its magnetic order, a distortion strains the crystal by up to 0.2% and shifts atoms by up to 0.03 Å, which is averaged out in the structure that is given."]}, "run_times": {"relaxation_and_ground_state": ["The learned potential PET-MAD, first guess at the structure, which DFT may not use (19 atoms): 14 s on 4 vCPUs (AMD EPYC).", "r²SCAN single point, 2 runs (19 atoms): 31 s (4×4×4 k-mesh, light settings) and 60 s (3×3×3 k-mesh, spin-polarised) on 4 vCPUs (Intel Xeon).", "r²SCAN single point, 7 runs (spin-polarised, light settings): from 8 s (19 atoms, 4×4×4 k-mesh) to 36 s (38 atoms, 32 k-points) on 16 vCPUs (AMD EPYC), summing to 2.5 min.", "r²SCAN relaxation, 6 runs (19 atoms): from 11 s (4×4×4 k-mesh, 5 steps) to 57 s (5×5×5 k-mesh, spin-polarised, 5 steps) on 16 vCPUs, summing to 2.4 min.", "r²SCAN single point with band energies (19 atoms, 5×5×5 k-mesh, bands at 50 k-points, spin-polarised): 63 s on 16 vCPUs (AMD EPYC).", "r²SCAN single point with density of states (19 atoms, 3×3×3 k-mesh, 6×6×6 k-mesh for the density of states, spin-polarised): 34 s on 16 vCPUs (AMD EPYC).", "r²SCAN+SOC single point with density of states (19 atoms, 3×3×3 k-mesh, 6×6×6 k-mesh for the density of states): 4.4 min on 16 vCPUs (Intel Xeon).", "Together these used 3.0 vCPU-hours."]}}